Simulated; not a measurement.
{"reaction": "Si(OH)(OtBu)3 → Si(OH)(OtBu)2 + OtBu", "what": "Loss of OtBu from tris(tert-butoxy)(hydroxy)silane as a radical, in the gas", "ligands": {"OH": "hydroxo", "OtBu": "tert-butoxo"}, "about": "Each species is calculated as one uncharged molecule in vacuum, in its lowest form found, whatever its form in a real solid, liquid or vapour. Molecules are chosen to fill series, and some have never been made.", "series": ["Loss of X from Si(OH)X3 as a radical, in the gas"], "method": {"program": "The DFT code, in Gaussian basis sets, with all electrons and scalar relativity (X2C).", "structures": "Shapes, conformers and spins were searched with the learned potential OrbMol-v2. The lowest few of each spin were then relaxed in PBE0-D3(BJ), which also gave the harmonic vibrations. That used x2c-TZVPPall on C and H, and the energies' basis on other atoms.", "energies": "Single points on those structures, each with a search for lower electronic states, in x2c-TZVPPall (quadruple zeta from K on) with added diffuse functions, and with no counterpoise correction. Open shells are unrestricted, and so is a singlet where that lowers it. Each species has the spin that is lowest in ωB97M-V, which is the main method. ωB97M(2) is a double hybrid.", "thermal_terms": "An ideal gas at 1 bar, of rigid rotors with PBE0-D3(BJ)'s unscaled harmonic vibrations. The entropy of modes under about 100 cm⁻¹ is damped by Grimme's formula. Only one conformer counts, so entropies and free energies of floppy molecules are rough. All the methods share these terms, and the spin–orbit shift.", "charges_and_bond_orders": "Intrinsic charges and spin populations come from the DFT code's own form of intrinsic atomic orbitals, and bond orders are Wiberg–Mayer indices in similar orbitals.", "spin_orbit_coupling": "Only degenerate radicals' first-order lowering is counted, from their PBE0 orbitals, or for a free atom from the DFT code's built-in PBE atom."}, "check_against_measurements": "This reaction counts as unchecked, as the check had too few cases like it. On 36 measured main-group bond enthalpies (nearly all to H, halogens or alkyls, and none of them to Ga or In), ωB97M-V is off by a mean of 10 kJ/mol (3.1%), and passes the marks that were set beforehand.", "check_of_the_search": "Of 139 random reactions that were searched again, with 2.5 times the effort and other random starts, 0 of 263 species and 2 of 32 saddles came out over 4 kJ/mol lower. The largest fall in a barrier was 41 kJ/mol (13%). The reaction enthalpies moved by a mean of 0.1 kJ/mol (0.04%). That leaves out 1 whose repeat hadn't ended.", "products_less_reactants": {"enthalpy_at_298_K_kJ_per_mol": {"ωB97M-V": 536.2, "PBE0-D3(BJ)": 498.3, "r²SCAN-D4": 492.4, "ωB97M(2)": 531.1}, "agreement": "The 4 values agree on its sign. They span 44 kJ/mol, or 8% of ωB97M-V's.", "no_value": {"CCSD(T)": "A run failed, or lacked memory."}, "its_parts_kJ_per_mol": {"ωB97M-V electronic energy": 549.7, "spin–orbit shift": -0.8, "PBE0-D3(BJ) zero-point energy": -15.6, "heating to 298 K": 2.9}, "PBE0-D3(BJ)_entropy_at_298_K_J_per_mol_K": 219, "ωB97M-V_Gibbs_energy_at_1_bar_kJ_per_mol": {"298 K": 471, "500 K": 425, "700 K": 379}, "D3(BJ)_dispersion's_part_of_PBE0's_value_kJ_per_mol": 25.2}, "the_broken_bond_in_PBE0-D3(BJ)": {"ligand": "OtBu", "distances_Å": {"Si–O": 1.624}, "bond_order": 0.79, "relaxed_force_constant_N_per_m": 487, "ligand's_intrinsic_charge_e": -0.44, "ligand's_Bader_charge_e": -0.82, "electronic_energy_to_part_the_unrelaxed_fragments_kJ_per_mol": 521, "their_relaxation_afterwards_kJ_per_mol": {"the rest": -4, "the ligand": -6}}, "ceilings_on_the_rate": {"method": "A rough ceiling, as no path was searched: the equilibrium constant, times the rate at which the two products would rejoin if every collision of hard spheres 5 Å across did so, and at most kT/h. A barrier to rejoining, a change of spin or the need to line up makes the real rate lower, perhaps by powers of ten. It's the forward rate alone, in the high-pressure limit, so a small molecule at a reactor's pressure can be far slower, and a surface far faster. The rates aren't checked against measurements, and an error of 10 kJ/mol changes one 8-fold at 300 °C. The methods share their entropies, whose error can be tenfold too, and isn't in the spread.", "200 °C": {"log10_of_the_rate_per_s": {"ωB97M-V": -37.9, "PBE0-D3(BJ)": -33.7, "r²SCAN-D4": -33.0, "ωB97M(2)": -37.3}, "spread_across_methods_in_powers_of_ten": 4.8, "in_ωB97M-V": {"set_by": "the products' parting", "ΔH_kJ_per_mol": 535, "log10_of_the_prefactor_of_exp(−ΔH/RT)_per_s": 21.2}}, "300 °C": {"log10_of_the_rate_per_s": {"ωB97M-V": -27.5, "PBE0-D3(BJ)": -24.1, "r²SCAN-D4": -23.5, "ωB97M(2)": -27.1}, "spread_across_methods_in_powers_of_ten": 4.0, "in_ωB97M-V": {"set_by": "the products' parting", "ΔH_kJ_per_mol": 534, "log10_of_the_prefactor_of_exp(−ΔH/RT)_per_s": 21.2}}, "400 °C": {"log10_of_the_rate_per_s": {"ωB97M-V": -20.3, "PBE0-D3(BJ)": -17.3, "r²SCAN-D4": -16.9, "ωB97M(2)": -19.9}, "spread_across_methods_in_powers_of_ten": 3.4, "in_ωB97M-V": {"set_by": "the products' parting", "ΔH_kJ_per_mol": 533, "log10_of_the_prefactor_of_exp(−ΔH/RT)_per_s": 21.1}}}, "species": [{"species": "Si(OH)(OtBu)3", "name": "tris(tert-butoxy)(hydroxy)silane", "formula": "C12H28O4Si", "spin": "singlet", "starts_relaxed": {"by the learned potential": 48, "by DFT, until clearly higher": 2}, "in_PBE0-D3(BJ)": {"bonds_to_the_centre": [{"ligand": "OH", "count": 1, "distances_Å": {"Si–O": 1.639}, "bond_order": 0.77, "relaxed_force_constant_N_per_m": 472, "ligand's_intrinsic_charge_e": -0.46}, {"ligand": "OtBu", "count": 3, "distances_Å": {"Si–O": 1.623}, "bond_order": 0.78, "relaxed_force_constant_N_per_m": 485, "ligand's_intrinsic_charge_e": -0.44}], "angles_degrees": {"O–Si–O": [105, 107, 108, 114, 115]}, "centre's_charge_e": {"intrinsic": 1.78, "Bader": 3.28}, "dipole_moment_D": 0.44, "highest_filled_level_eV": -7.74, "orbital_gap_eV": 7.48, "zero_point_energy_kJ_per_mol": 1038.4, "entropy_at_298_K_J_per_mol_K": 638, "strongest_harmonic_infrared_bands_[cm⁻¹,km/mol]": [[884, 194], [1089, 345], [1099, 472], [1222, 333], [3138, 238]], "atoms_Å": "Si 0.000 0.000 0.000; O -0.247 -1.036 -1.246; H 0.139 -0.768 -2.079; C -2.953 2.568 -0.292; C -2.403 1.340 0.413; C -2.469 1.514 1.922; C -3.161 0.095 -0.022; O -1.028 1.255 0.025; H -3.999 2.730 -0.025; H -2.884 2.447 -1.374; H -2.381 3.453 -0.007; H -3.505 1.619 2.251; H -2.027 0.652 2.422; H -1.921 2.409 2.222; H -2.773 -0.791 0.482; H -4.219 0.194 0.228; H -3.070 -0.053 -1.098; C 0.235 -2.096 3.307; C 0.250 -2.118 1.788; C 1.658 -2.375 1.276; C -0.715 -3.166 1.257; O -0.213 -0.828 1.379; H 0.910 -1.325 3.682; H -0.771 -1.878 3.670; H 0.549 -3.060 3.711; H 2.345 -1.605 1.633; H 1.682 -2.378 0.185; H 2.014 -3.344 1.629; H -0.417 -4.164 1.586; H -0.734 -3.147 0.167; H -1.723 -2.971 1.627; C 1.768 2.973 -0.349; C 2.164 1.700 0.383; C 3.648 1.425 0.216; C 1.805 1.795 1.859; O 1.493 0.596 -0.231; H 2.018 2.889 -1.408; H 0.695 3.143 -0.259; H 2.298 3.833 0.064; H 3.894 1.320 -0.841; H 4.241 2.240 0.634; H 3.922 0.499 0.725; H 2.063 0.871 2.379; H 0.738 1.978 1.990; H 2.352 2.617 2.325"}}, {"species": "Si(OH)(OtBu)2", "name": "bis(tert-butoxo)(hydroxo)silicon", "formula": "C8H19O3Si", "spin": "doublet", "⟨S²⟩_in_ωB97M-V": 0.751, "starts_relaxed": {"by the learned potential": 40, "by DFT, until clearly higher": 2}, "in_PBE0-D3(BJ)": {"bonds_to_the_centre": [{"ligand": "OH", "count": 1, "distances_Å": {"Si–O": 1.65}, "bond_order": 0.82, "relaxed_force_constant_N_per_m": 438, "ligand's_intrinsic_charge_e": -0.45}, {"ligand": "OtBu", "count": 2, "distances_Å": {"Si–O": 1.633}, "bond_order": 0.83, "relaxed_force_constant_N_per_m": 450, "ligand's_intrinsic_charge_e": -0.43}], "angles_degrees": {"O–Si–O": [108, 109]}, "centre's_charge_e": {"intrinsic": 1.31, "Bader": 2.45}, "centre's_intrinsic_spin_population": 0.73, "dipole_moment_D": 0.81, "highest_filled_level_eV": -5.37, "orbital_gap_eV": 3.84, "zero_point_energy_kJ_per_mol": 701.6, "entropy_at_298_K_J_per_mol_K": 534, "strongest_harmonic_infrared_bands_[cm⁻¹,km/mol]": [[819, 181], [1047, 137], [1070, 578], [1216, 201], [3137, 163]], "atoms_Å": "Si 0.000 0.000 0.000; O -0.697 -0.836 -1.240; H -0.945 -1.742 -1.053; C 0.024 2.081 -2.819; C 0.992 2.022 -1.648; C 1.468 3.413 -1.269; C 2.175 1.123 -1.972; O 0.282 1.527 -0.507; H -0.343 1.083 -3.060; H -0.831 2.711 -2.567; H 0.515 2.498 -3.700; H 0.618 4.041 -0.999; H 1.994 3.880 -2.104; H 2.146 3.363 -0.415; H 2.845 1.046 -1.113; H 2.739 1.529 -2.813; H 1.839 0.120 -2.244; C -1.893 0.027 3.441; C -1.060 0.812 2.444; C -1.697 2.162 2.152; C 0.361 0.988 2.957; O -1.067 0.044 1.235; H -2.898 -0.131 3.049; H -1.968 0.566 4.387; H -1.439 -0.947 3.630; H -2.707 2.024 1.765; H -1.112 2.703 1.407; H -1.752 2.763 3.062; H 0.964 1.552 2.243; H 0.832 0.017 3.122; H 0.357 1.534 3.902"}}, {"species": "OtBu", "name": "tert-butoxyl radical", "formula": "C4H9O", "smiles": "CC(C)(C)[O]", "spin": "doublet", "⟨S²⟩_in_ωB97M-V": 0.754}], "run_times": ["search over shapes, conformers and spins, with the learned potential OrbMol-v2, 3 runs (14 to 45 atoms): 17 to 345 s each on 4 vCPUs (AMD EPYC, Intel Xeon).", "PBE0-D3(BJ) relaxations and vibrations, in the DFT code, 2 runs (31 to 45 atoms): 230 to 445 s each on 16 vCPUs (AMD EPYC).", "single points in four functionals, with PBE0's charges and bond orders, in the DFT code, 2 runs (31 to 45 atoms): 111 to 304 s each on 16 vCPUs (AMD EPYC).", "PBE0-D3(BJ) relaxations and vibrations, in the DFT code (14 atoms): 50 s on 4 vCPUs (AMD EPYC).", "single points in four functionals, with PBE0's charges and bond orders, in the DFT code (14 atoms): 85 s on 4 vCPUs (AMD EPYC).", "CCSD(T), not tried on CPUs once it had given no value on a GPU: 2 s on 4 vCPUs (AMD EPYC).", "CCSD(T) in a triple-zeta basis, and MP2 in a quadruple-zeta one, in the DFT code (31 atoms): 139 s on one H100.", "CCSD(T) in a triple-zeta basis, and MP2 in a quadruple-zeta one, in the DFT code (14 atoms): 158 s on 16 vCPUs (AMD EPYC).", "PBE0-D3(BJ) single points of the two unrelaxed fragments, in the DFT code (31 atoms): 14 s on 16 vCPUs (AMD EPYC)."]}